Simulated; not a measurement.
{"formula": "CrFe2Ni6", "space_group": "Fmmm", "property": "magnetocrystalline anisotropy and orbital moments", "method": {"name": "r²SCAN with spin–orbit coupling, in the projected form, by second variation, summed by tetrahedra", "program": "dft", "known_error": "On 20 ferromagnetic metals in our tests, given their measured structures and orders, it had the measured easy direction for 16 and the anisotropy constant within a factor of two for 10, but another order can reverse its sign. r²SCAN has no unique form for spins that can tilt. On 60 random magnets with small cells, in the DFT code but with smearing, older PAW data and coarser k-meshes, the spin–orbit part in its multicollinear form, which we trust less, differed from the projected form's by a median of 21%, and had the other sign for 6. In the projected form, second variation came within 10% of self-consistent runs for 56 of the 58 of those that had both."}, "notes": ["The anisotropy field is 2K/M, the magnetic hardness is √(K/μ₀M²), and the bound on the energy product is for a coercivity as large as that field.", "The anisotropy is for 0 K, and includes the dipolar energy. We haven't tested the orbital moments against measurements.", "The remaining notes are on the crystal's structure and ground state.", "r²SCAN puts the magnetic metals Cr, Fe and Co too low in energy beside many of their compounds, so one that has been made can seem unstable, most of all where that element is among its competing phases.", "r²SCAN can give a metal moments that are too large, or that the real one lacks, and can choose the wrong order."], "values": {"anisotropy_constant_MJ_per_m3": 0.19, "anisotropy_energy_meV_per_magnetic_atom": 0.017, "easy_axis": "a", "hard_axis": "b", "direction_is_clear_of_the_k_point_error": true, "anisotropy_field_T": 0.69, "magnetic_hardness_parameter": 0.71, "bound_on_the_energy_product_kJ_per_m3": 94, "spin_magnetisation_T": 0.69, "orbital_moments_μB": {"spins along a": {"Cr": 0.001, "Fe": 0.047, "Ni1": 0.029, "Ni2": 0.039}, "spins along c": {"Cr": -0.011, "Fe": 0.055, "Ni1": 0.036, "Ni2": 0.042}}}, "structure": {"cell": {"a": 3.524, "b": 10.688, "c": 10.544}, "sites": [["Cr", "4a", 0, 0, 0], ["Fe", "8h", 0, 0.3345, 0], ["Ni", "8i", 0, 0, 0.331], ["Ni", "16m", 0, 0.1683, 0.1667]], "relaxed_in": "r²SCAN", "starting_structure": "a calculated one from the Alexandria database"}, "ground_state": {"method": "r²SCAN", "program": "dft", "energy_above_hull_meV_per_atom": 96, "magnetic_order": "ferrimagnetic"}, "notes_on_the_results": {"notes": ["In the calculated order, spins are opposed in all of the Cr–Fe pairs at 2.50 Å and in all of the Cr–Ni2 pairs at 2.52 Å. An element's sites are numbered as they come in the structure. The real crystal's pattern can be another.", "Spin–orbit coupling is added to the collinear state by second variation. In r²SCAN the spin moments within atomic spheres are Cr −2.71, Fe 2.94, Ni1 0.48, Ni2 0.61 μB. The magnetic atoms are taken to be those of Cr, Fe and Ni2.", "The easiest direction is a. Spins along c cost 0.0166 meV per magnetic atom more, and along b, the hardest, 0.0181. The barrier between the first two is K = 0.188 MJ/m³, to within about 0.017 from the k-points and how they are summed.", "In meV per magnetic atom, the energy along c less that along a is made of +0.0254 from spin–orbit coupling in second variation with smearing, −0.0005 from removing the smearing and −0.0082 from the dipolar fields between the atoms (without a sample's shape). Half the change in each element's spin–orbit energy is Cr +0.0020, Fe −0.0158, Ni +0.0388. That splits what two elements cause together equally between them, and would add up to the first part if second order were exact.", "Orbital moments are means over a site's atoms, projected on orthogonalised (Löwdin) atomic orbitals, in second variation, and positive where parallel to the atom's spin.", "The dipolar part is summed over the spin density of the run without spin–orbit coupling. It leaves out each atom's field on itself, taking an atom to be all the points that lie nearest to it. With touching spheres as the atoms, it would be −0.0087 meV per magnetic atom, in place of −0.0082.", "In its projected form, r²SCAN sees the spin density only along the direction that is being tested, so a tilt of the spins away from that direction has no exchange field.", "The finest k-mesh has 3,000 points. The directions' energies are summed on it by tetrahedra, which have no smearing but converge more slowly with the k-mesh. The density, the spin and orbital moments and the elements' shares have a Gaussian smearing of 0.1 eV. The PAW data and the cutoff, of 561 eV, are the defaults of the DFT code."]}, "run_times": {"this_property": ["r²SCAN single point (9 atoms, 375 k-points, spin-polarised): 22 s on 4 vCPUs (Intel Xeon).", "NumPy and SciPy, dipolar sum over the spin density: 4 s on 4 vCPUs (Intel Xeon).", "r²SCAN single point with force-theorem magnetic anisotropy, continued from the converged state (9 atoms, 375 k-points, 3,000-point k-mesh for the non-self-consistent bands, spin-polarised): 3.5 min on 4 vCPUs (Intel Xeon).", "Together these used 16 vCPU-minutes."]}}